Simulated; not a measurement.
{"formula": "TmCd", "space_group": "Pm-3m", "property": "formation and cohesive energy", "units": {"formation energy": "eV per atom"}, "notes": ["The measured volume is a single paper's, mostly at room temperature, and other papers' can differ from it by 1 or 2%.", "These energies are for 0 K, without zero-point motion, and without spin–orbit coupling unless their method names it.", "The starting structure is a measured one from the Crystallography Open Database, with 2 atoms in the primitive cell.", "Our PAW files hold the 4f electrons of Tm in the core, as those of a trivalent ion, so its 4f moments and levels are left out unless a method treats that shell by name.", "A method without structure_from relaxed the crystal itself. Its time sums all of its runs on this crystal, with any search of magnetic orders. A method with structure_from starts from that ground state, whose runs its time leaves out, and so does one with relaxed_again_from, which then relaxes the crystal by its own method. Runs on elements and free atoms, which many crystals share, are mostly left out too. Machines differ, so like runs' times can differ severalfold. K-points are counted before symmetry."], "calculated": {"the local density approximation": [{"method": "LDA", "program": "our DFT code", "notes": ["Its PAW files were made for PBE, and in tests two programs' LDA formation energies typically differed by 0.01 eV per atom, and by 0.02 in oxides."], "values": {"formation energy": -0.353}, "volume_above_measured_percent": -5.3, "vCPU_hours": 0.087, "longest_run": "Our DFT code, LDA relaxation (2 atoms, 2,048 k-points, 7 steps): 12 s on 4 vCPUs (Intel Xeon)"}], "GGAs": [{"method": "AM05", "program": "VASP 6.6.1", "values": {"formation energy": -0.325}, "volume_above_measured_percent": -0.5}, {"method": "BLYP", "program": "our DFT code", "values": {"formation energy": -0.294}, "volume_above_measured_percent": 8.7, "vCPU_hours": 0.068, "longest_run": "Our DFT code, BLYP relaxation (2 atoms, 2,048 k-points, 7 steps): 14 s on 4 vCPUs (Intel Xeon)"}, {"method": "PBE", "program": "our DFT code", "values": {"formation energy": -0.318}, "volume_above_measured_percent": 4.3, "vCPU_hours": 0.083, "longest_run": "Our DFT code, PBE relaxation (2 atoms, 4,394 k-points, 4 steps): 11 s on 4 vCPUs (Intel Xeon)"}, {"method": "PBEsol", "program": "our DFT code", "values": {"formation energy": -0.34}, "volume_above_measured_percent": -1.1, "vCPU_hours": 0.074, "longest_run": "Our DFT code, PBEsol relaxation (2 atoms, 2,048 k-points, 7 steps): 9 s on 4 vCPUs (Intel Xeon)"}, {"method": "revPBE", "program": "our DFT code", "values": {"formation energy": -0.305}, "volume_above_measured_percent": 7.3, "vCPU_hours": 0.071, "longest_run": "Our DFT code, revPBE relaxation (2 atoms, 2,048 k-points, 7 steps): 13 s on 4 vCPUs (Intel Xeon)"}, {"method": "RPBE", "program": "our DFT code", "values": {"formation energy": -0.299}, "volume_above_measured_percent": 8.4, "vCPU_hours": 0.08, "longest_run": "Our DFT code, RPBE relaxation (2 atoms, 2,048 k-points, 7 steps): 13 s on 4 vCPUs (Intel Xeon)"}], "GGAs with dispersion forces": [{"method": "BEEF-vdW", "program": "VASP 6.6.1", "values": {"formation energy": -0.278}, "volume_above_measured_percent": 5.7}, {"method": "optB86b-vdW", "program": "VASP 6.6.1", "values": {"formation energy": -0.334}, "volume_above_measured_percent": 0.7}, {"method": "optB88-vdW", "program": "VASP 6.6.1", "values": {"formation energy": -0.331}, "volume_above_measured_percent": 2.2}, {"method": "PBE+D3", "program": "our DFT code", "values": {"formation energy": -0.328}, "volume_above_measured_percent": 0.1, "vCPU_hours": 0.08, "longest_run": "Our DFT code, PBE+D3 single point (4 atoms, 512 k-points, spin-polarised, light settings): 9 s on 4 vCPUs (Intel Xeon)"}, {"method": "rev-vdW-DF2", "program": "VASP 6.6.1", "values": {"formation energy": -0.334}, "volume_above_measured_percent": 1.0}, {"method": "revPBE+D3", "program": "our DFT code", "values": {"formation energy": -0.315}, "volume_above_measured_percent": -0.7, "vCPU_hours": 0.083, "longest_run": "Our DFT code, revPBE+D3 relaxation (2 atoms, 2,048 k-points, 7 steps): 12 s on 4 vCPUs (Intel Xeon)"}, {"method": "rVV10", "program": "VASP 6.6.1", "values": {"formation energy": -0.304}, "volume_above_measured_percent": 5.3}, {"method": "vdW-DF-cx", "program": "VASP 6.6.1", "values": {"formation energy": -0.339}, "volume_above_measured_percent": -0.7}, {"method": "vdW-DF2", "program": "VASP 6.6.1", "values": {"formation energy": -0.237}, "volume_above_measured_percent": 11.3}, {"method": "vdW-DF3-opt2", "program": "VASP 6.6.1", "values": {"formation energy": -0.335}, "volume_above_measured_percent": 0.4}], "meta-GGAs": [{"method": "LAK", "program": "VASP 6.6.1", "values": {"formation energy": -0.265}, "volume_above_measured_percent": 8.4}, {"method": "MS2", "program": "VASP 6.6.1", "values": {"formation energy": -0.323}, "volume_above_measured_percent": -0.3}, {"method": "OFR2", "program": "VASP 6.6.1", "notes": ["In our tests this functional took one or more elements, which it isn't run on, to energies that seem too low by over 0.1 eV per atom. A compound could do the same."], "values": {"formation energy": -0.334}, "volume_above_measured_percent": -0.6}, {"method": "revTPSS", "program": "VASP 6.6.1", "notes": ["In our tests this functional took one or more elements, which it isn't run on, to energies that seem too low by over 0.1 eV per atom. A compound could do the same."], "values": {"formation energy": -0.325}, "volume_above_measured_percent": -0.2}, {"method": "r²SCAN", "program": "our DFT code", "values": {}, "volume_above_measured_percent": 1.9, "vCPU_hours": 0.076, "longest_run": "Our DFT code, r²SCAN relaxation (2 atoms, 4,394 k-points, 5 steps): 10 s on 4 vCPUs (Intel Xeon)"}, {"method": "r²SCAN", "program": "VASP 6.6.1", "values": {}, "volume_above_measured_percent": 2.0}, {"method": "r²SCAN+D3", "program": "our DFT code", "values": {"formation energy": -0.374}, "volume_above_measured_percent": 0.0, "vCPU_hours": 0.084, "longest_run": "Our DFT code, r²SCAN+D3 relaxation (2 atoms, 4,394 k-points, 7 steps): 11 s on 4 vCPUs (Intel Xeon)"}, {"method": "r²SCAN+D4", "program": "our DFT code", "values": {"formation energy": -0.364}, "volume_above_measured_percent": 1.0, "vCPU_hours": 0.076, "longest_run": "Our DFT code, r²SCAN+D4 single point (4 atoms, 512 k-points, spin-polarised, light settings): 11 s on 4 vCPUs (Intel Xeon)"}, {"method": "r²SCAN+rVV10", "program": "our DFT code", "values": {}, "volume_above_measured_percent": 0.2, "vCPU_hours": 0.074, "longest_run": "Our DFT code, r²SCAN+rVV10 relaxation (2 atoms, 4,394 k-points, 6 steps): 8 s on 4 vCPUs (AMD EPYC)"}, {"method": "SCAN", "program": "VASP 6.6.1", "values": {"formation energy": -0.411}, "volume_above_measured_percent": -0.2}], "hybrid functionals": [{"method": "B3LYP", "program": "our DFT code", "values": {"formation energy": -0.352}, "volume_above_measured_percent": 6.5, "vCPU_hours": 0.41, "longest_run": "Our DFT code, B3LYP relaxation (2 atoms, 864 k-points, 4 steps): 74 s on 16 vCPUs (AMD EPYC)"}, {"method": "HSE06", "program": "our DFT code", "values": {"formation energy": -0.343}, "volume_above_measured_percent": 3.8, "vCPU_hours": 0.41, "longest_run": "Our DFT code, HSE06 relaxation (2 atoms, 864 k-points, 4 steps): 74 s on 16 vCPUs (AMD EPYC)"}, {"method": "HSE06+D3", "program": "our DFT code", "values": {}, "volume_above_measured_percent": -2.2, "vCPU_hours": 0.76, "longest_run": "Our DFT code, HSE06+D3 relaxation (2 atoms, 11×11×11 k-mesh, 4 steps): 2.5 min on 16 vCPUs (AMD EPYC)"}, {"method": "HSEsol", "program": "our DFT code", "values": {"formation energy": -0.368}, "volume_above_measured_percent": -0.1, "vCPU_hours": 0.74, "longest_run": "Our DFT code, HSEsol relaxation (2 atoms, 864 k-points, 4 steps): 2.5 min on 16 vCPUs (AMD EPYC)"}, {"method": "PBE0", "program": "our DFT code", "values": {}, "volume_above_measured_percent": 3.4, "vCPU_hours": 0.71, "longest_run": "Our DFT code, PBE0 relaxation (2 atoms, 864 k-points, 4 steps): 2.3 min on 16 vCPUs (Intel Xeon)"}, {"method": "r²SCAN0", "program": "our DFT code", "values": {"formation energy": -0.376}, "volume_above_measured_percent": 1.9, "vCPU_hours": 0.36, "longest_run": "Our DFT code, r²SCAN0 relaxation (2 atoms, 864 k-points, 2 steps): 61 s on 16 vCPUs (Intel Xeon)"}, {"method": "r²SCANh", "program": "our DFT code", "values": {"formation energy": -0.37}, "volume_above_measured_percent": 1.9, "vCPU_hours": 0.24, "longest_run": "Our DFT code, r²SCANh relaxation (2 atoms, 864 k-points, 2 steps): 34 s on 16 vCPUs (AMD EPYC)"}]}}